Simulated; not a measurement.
{"formula": "Hf3Ru2Pt", "space_group": "P4/mmm", "property": "Mössbauer parameters", "of": {"nucleus": "99Ru"}, "method": {"name": "r²SCAN", "program": "dft", "known_error": "In our tests its isomer shifts missed 11 measured ones by 0.06 mm/s on average, of a range of 1.9."}, "notes": ["The parameters are for atoms at rest. Velocities are for the γ ray of 89.4 keV. The coupling is eQVzz, for the excited level's tabulated quadrupole moment Q of +231 mb (Stone, IAEA, INDC(NDS)-0833, 2021).", "The isomer shift is against Ru metal, from the density at the nucleus by a straight line that is fitted to the measured shifts of 11 sites. Four of those are complex ions, which we calculated in salts of our own choice. We haven't compared this nucleus's calculated couplings with measured ones.", "Spin–orbit coupling is left out, which can move the gradients at and beside Hf and Pt. In our tests it moved some heavy elements' by next to nothing, and Bi's in Bi₂Se₃ by over half."], "structure": {"cell": {"a": 3.221, "c": 10.014}, "sites": [["Hf", "1a", 0, 0, 0], ["Hf", "2g", 0, 0, 0.3261], ["Ru", "2h", 0.5, 0.5, 0.1638], ["Pt", "1d", 0.5, 0.5, 0.5]], "relaxed_in": "r²SCAN", "starting_structure": "a calculated one from the Alexandria database"}, "values": {"sites": {"Ru": {"isomer_shift_mm_per_s": -0.06, "quadrupole_coupling_mm_per_s": 0.16, "Vzz_1e21_V_per_m2": 2.1, "asymmetry": 0, "Vzz_axis": "along c"}}}, "ground_state": {"method": "r²SCAN", "program": "dft", "energy_above_hull_meV_per_atom": 103, "magnetic_order": "none"}, "notes_on_the_results": {"notes": ["By Löwdin's projections, Ru's d orbitals hold 7.42 electrons, and dxy + dx²−y² − (dxz + dyz)/2 − dz² is −0.08, with z along the axis of Vzz. These counts move charge from anions to cations, so they compare only between sites with like neighbours, and to about 0.03 electron. A positive imbalance makes Vzz more positive, but uneven p orbitals, which aren't counted, often outweigh it."]}, "run_times": {"this_property": ["r²SCAN single point with electric field gradients (6 atoms, 3,888 k-points): 13 s on 16 vCPUs (AMD EPYC).", "r²SCAN single point with electric field gradients (6 atoms, 1,800 k-points): 57 s on 4 vCPUs (Intel Xeon).", "r²SCAN single point (6 atoms, 864 k-points): 15 s on 4 vCPUs (AMD EPYC).", "Together these used 8.3 vCPU-minutes."]}}